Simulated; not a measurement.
{"formula": "Sr3GaP3", "space_group": "Cmce", "property": "surface energy and band edges", "of": {"face": "(1 0 0)", "termination": "2 Sr, with 2 P at 0.33 Å beneath it as cut"}, "method": {"name": "r²SCAN+rVV10 on a slab, with HSE06 for the band edges that are marked so", "program": "dft", "known_error": "In our tests on ten faces, ionisation energies were on average 0.4 eV off in HSE06 and 0.8 in r²SCAN, and up to 1.1 and 1.7 too low (MgO), and seven faces' affinities 0.3 and 0.4 eV off on average, and up to 0.9 and 1.2; the surface energy is untested."}, "notes": ["Those differ slightly, which adds to the error of any difference between the runs, and can by itself fail a check.", "The cut breaks 10.1 Sr–P (3.09 Å) bonds per nm², for the two new faces together.", "The slab is bare and stoichiometric. A learned potential (PET-OMat) chose its cut and starting positions, from which r²SCAN+rVV10 relaxed it, with its middle held. A reconstruction may have been missed."], "caution": "The crystal's structure or ground state is in some doubt; see the notes after the results.", "values": {"surface_energy_J_per_m2": 0.62, "ionisation_energy_eV": 3.47, "electron_affinity_eV": 2.49, "ionisation_energy_hse06_eV": 3.64, "electron_affinity_hse06_eV": 2.26, "gap_at_face_eV": 0.98, "tensile_surface_stress_averaged_over_directions_N_per_m": 0.9, "outer_atoms_move_out_from_slab_middle_A": {"Sr": -0.07}}, "structure": {"cell": {"a": 18.733, "b": 6.382, "c": 12.385}, "sites": [["Sr", "8f", 0, 0.1781, 0.1492], ["Sr", "16g", 0.1764, 0.1901, 0.8692], ["Ga", "8d", 0.4138, 0, 0], ["P", "8f", 0, 0.2042, 0.3983], ["P", "16g", 0.1588, 0.2044, 0.6199]], "relaxed_in": "r²SCAN+rVV10", "starting_structure": "a measured one from the Crystallography Open Database", "slab": {"atoms": 84, "thickness_A": 28.1, "surface_cell": {"a": 6.38, "b": 12.39, "gamma": 90.0}}}, "ground_state": {"method": "r²SCAN+rVV10", "program": "dft", "energy_above_hull_meV_per_atom": 0, "magnetic_order": "none"}, "notes_on_the_results": {"notes": ["The remaining notes are on the crystal's structure and ground state.", "Learned potentials relaxed some other structures of this formula and put them higher, and DFT didn't calculate them, so one may still be lower.", "At its size, the gap in r²SCAN+rVV10 is typically 20 to 40% too narrow, by our tests, and can be under half the real one."]}, "run_times": {"this_property": ["The learned potential PET-OMat, first guess at the structure, which DFT may not use (28 atoms): 7 s on 4 vCPUs (AMD EPYC).", "The learned potential PET-OMat, screening and relaxations of candidate slabs, 4 runs: from 46 s (at most 128 atoms, 1 face) to 5.0 min (at most 128 atoms, 13 faces) on 16 vCPUs (Intel Xeon), summing to 9.8 min.", "r²SCAN+rVV10 relaxation in a fixed cell, 8 runs (cell with vacuum): from 31 s (28 atoms, 16 k-points, 5 steps) to 2.4 min (84 atoms, 8 k-points, 4 steps) on 16 vCPUs (AMD EPYC), summing to 10 min.", "r²SCAN+rVV10 single point, 14 runs: from 13 s (28 atoms, 45 k-points) to 1.7 min (84 atoms, 10 k-points, cell with vacuum) on 16 vCPUs (AMD EPYC), summing to 10 min.", "r²SCAN+rVV10 single point (28 atoms, 9 k-points, cell with vacuum): 46 s on 4 vCPUs (AMD EPYC).", "r²SCAN+rVV10 single point with band energies, 6 runs: from 11 s (28 atoms, 45 k-points, bands at 1 k-point) to 8.4 min (84 atoms, 10 k-points, bands at 15 k-points, cell with vacuum) on 16 vCPUs, summing to 16 min.", "HSE06 single point (28 atoms, 12 k-points): 13 s on 32 vCPUs (AMD EPYC).", "HSE06 single point, 2 runs (cell with vacuum): 9.0 min (28 atoms, 9 k-points) and 42 min (56 atoms, 6 k-points) on 16 vCPUs (AMD EPYC).", "HSE06 single point, 2 runs (56 atoms, cell with vacuum): 40 min (6 k-points) and 1.7 h (9 k-points) on 32 vCPUs (AMD EPYC).", "Together these used 103 vCPU-hours.", "These runs were for 4 cuts of its faces together."]}}